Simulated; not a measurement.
{"formula": "Mg2InBi", "space_group": "P2_1/m", "property": "Bader charges", "method": {"name": "r²SCAN+rVV10, with Bader's analysis of the density", "program": "our DFT code", "known_error": "In our tests on over 100 crystals, our DFT code's and VASP's mean charges of an element differed by 0.01 e in the median, and by about 0.3 e at most, in perchlorates, where our DFT code's match a calculation with all the electrons."}, "notes": ["A Bader charge is not an oxidation state: in a salt it's usually smaller, and in an alloy it also counts how the atoms share the space.", "Our own script averages the atoms' charges, and gives any maximum of the density on a bond between two like atoms of a non-metal or metalloid to those atoms.", "Electrons between the atoms, as in an electride, count as an atom's unless the density has a maximum there.", "The values leave out spin–orbit coupling."], "values": {"mean_charges_e": {"Mg": 1.47, "In": -1.11, "Bi": -1.83}, "mean_basin_volumes_Å3": {"Mg": 8.3, "In": 35.8, "Bi": 48.7}}, "structure": {"cell": {"a": 6.24, "b": 5.053, "c": 6.623, "beta": 104.56}, "sites": [["Mg", "2e", 0.151, 0.25, 0.0864], ["Mg", "2e", 0.2832, 0.25, 0.6375], ["In", "2e", 0.6458, 0.25, 0.0769], ["Bi", "2e", 0.7883, 0.25, 0.6394]], "relaxed_in": "r²SCAN+rVV10", "starting_structure": "a calculated one from the Alexandria database"}, "ground_state": {"method": "r²SCAN+rVV10", "program": "our DFT code", "energy_above_hull_meV_per_atom": 92, "magnetic_order": "none"}, "run_times": {"this_property": ["Our DFT code, r²SCAN+rVV10 single point with Bader charges (8 atoms, 480 k-points): 18 s on 16 vCPUs (AMD EPYC)."]}}